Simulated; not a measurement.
{"formula": "HfZrGeC", "space_group": "P-6m2", "property": "relaxed structure and formation energy", "method": {"name": "r²SCAN", "program": "dft", "known_error": "On alloys and other crystals with few anions or none in our tests, it missed measured formation enthalpies by 0.05 eV per atom and volumes by 1.5% on average. Its competing phases and elements may have used any of our builds. Put on one zero, their energies agreed within 0.13 meV per atom in nine of ten, but about one magnetic run in fifty ended in another state."}, "notes": ["A learned potential took the relaxation's first steps, and DFT finished it. No distortion of lower symmetry was looked for, except any that an order of spins or orbitals brings, so the crystal may be unstable against one.", "The values with spin–orbit coupling rest on a further run, with no atom moved. All the others leave it out.", "The hull is built from a list of measured and predicted phases of these elements, in the same method. Most of those were relaxed by a learned potential and then loosely by DFT, which in a few left the potential's cell as it was.", "In our tests the cohesive energies of 22 transition metals missed by 0.4 eV per atom on average, and a compound carries its elements' errors in proportion.", "The states at the Fermi level are averaged over about 0.1 eV.", "A label such as Ge1 counts that element's sites, in the structure's order.", "Our list of phases has no other structure of this formula, so none was compared."], "structure": {"cell": {"a": 3.318, "c": 13.588}, "sites": [["Hf", "2g", 0, 0, 0.3449], ["Zr", "2h", "1/3", "2/3", 0.159], ["Ge", "1a", 0, 0, 0], ["Ge", "1d", "1/3", "2/3", 0.5], ["C", "2i", "2/3", "1/3", 0.2554]], "relaxed_in": "r²SCAN", "before_relaxation": {"source": "a calculated one from the Open Quantum Materials Database", "space_group": "P-6m2", "cell": {"a": 3.319, "c": 13.729}, "sites": [["Hf", "2g", 0, 0, 0.3437], ["Zr", "2h", "1/3", "2/3", 0.1589], ["Ge", "1a", 0, 0, 0], ["Ge", "1d", "1/3", "2/3", 0.5], ["C", "2i", "2/3", "1/3", 0.2549]]}}, "values": {"formation_energy_eV_per_atom": -0.896, "energy_above_hull_meV_per_atom": 84, "cohesive_energy_eV_per_atom": 6.78, "band_gap_eV": 0.0, "states_at_fermi_level_per_eV_per_atom": 0.35, "unenhanced_sommerfeld_coefficient_mJ_per_K2_per_mol_of_atoms": 0.82, "density_g_per_cm3": 9.08, "volume_Å3_per_atom": 16.19, "magnetic_order": "none", "formation_energy_with_spin_orbit_eV_per_atom": -0.896, "band_gap_with_spin_orbit_eV": 0.0, "states_at_fermi_level_with_spin_orbit_per_eV_per_atom": 0.35, "dimensions_of_bonding": 3, "is_polar": false, "nearest_neighbours_Å": {"Hf–C": 2.27, "Zr–C": 2.32, "Hf–Ge": 2.85, "Zr–Ge": 2.89}, "neighbours": {"Hf": "3 C at 2.27 Å, 3 Ge at 2.85 Å, 3 Zr at 3.17 Å and 6 Hf at 3.32 Å", "Zr": "3 C at 2.32 Å, 3 Ge at 2.89 Å, 3 Hf at 3.17 Å and 6 Zr at 3.32 Å", "Ge1": "6 Zr at 2.89 Å", "Ge2": "6 Hf at 2.85 Å [distorted trigonal prism]", "C": "3 Hf at 2.27 Å and 3 Zr at 2.32 Å [CHf₃Zr₃ octahedron, angles 87 to 94°]"}, "shortest_distances_of_other_pairs_Å": {"Ge–Ge": 3.32}, "lowest_mixture_of_other_formulas": [{"formula": "HfC", "space_group": "Fm-3m", "share_of_atoms": 0.5, "formation_energy_eV_per_atom": -1.086, "structure_is_from": "the Materials Project"}, {"formula": "ZrGe", "space_group": "Pnma", "share_of_atoms": 0.5, "formation_energy_eV_per_atom": -0.875, "structure_is_from": "the Materials Project"}], "energy_above_that_mixture_meV_per_atom": 84}, "notes_on_the_results": {"notes": ["Through its 3 C, Hf shares edges with 3 Zr, and corners with 6 Hf (Hf–C–Hf 94°) and 3 Zr. Through its 3 C, Zr shares edges with 3 Hf, and corners with 3 Hf and 6 Zr (Zr–C–Zr 91°). That count leaves out Ge.", "The formation energy is relative to hcp Hf, ω-Zr (lower in r²SCAN than its usual form), diamond Ge and graphite.", "No lower state came from starting with parallel or opposed spins."]}, "run_times": {"relaxation_and_ground_state": ["The learned potential PET-MAD, first guess at the structure, which DFT may not use (8 atoms): 9 s on 4 vCPUs (AMD EPYC).", "r²SCAN single point, 10 runs (8 atoms): from 10 s (324 k-points, light settings) to 26 s (363 k-points, spin-polarised, light settings) on 4 vCPUs, summing to 2.9 min.", "r²SCAN single point, 3 runs (16 atoms, spin-polarised, light settings): from 19 s (162 k-points) to 33 s (288 k-points) on 16 vCPUs (AMD EPYC), summing to 75 s.", "r²SCAN relaxation (8 atoms, 363 k-points, 6 steps): 20 s on 4 vCPUs (AMD EPYC).", "r²SCAN relaxation (8 atoms, 900 k-points, 4 steps): 13 s on 16 vCPUs (AMD EPYC).", "r²SCAN single point with band energies (8 atoms, 432 k-points, bands at 150 k-points): 27 s on 4 vCPUs (AMD EPYC).", "r²SCAN single point with density of states (8 atoms, 243 k-points, 1,944-point k-mesh for the density of states): 24 s on 4 vCPUs (AMD EPYC).", "r²SCAN+SOC single point with density of states (8 atoms, 243 k-points, 1,944-point k-mesh for the density of states): 24 s on 16 vCPUs (AMD EPYC).", "Together these used 47 vCPU-minutes."]}}